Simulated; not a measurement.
{"formula": "ScMgAu4Al2", "space_group": "R-3m", "property": "relaxed structure and formation energy", "method": {"name": "r²SCAN", "program": "our DFT code", "known_error": "On alloys and other crystals with few anions or none in our tests, it missed measured formation enthalpies by 0.05 eV per atom and volumes by 1.5% on average. Its competing phases and elements may have used any of our builds. Put on one zero, their energies agreed within 0.13 meV per atom in nine of ten, but about one magnetic run in fifty ended in another state."}, "notes": ["A learned potential took the relaxation's first steps, and DFT finished it. No distortion of lower symmetry was looked for, except any that an order of spins or orbitals brings, so the crystal may be unstable against one.", "The values with spin–orbit coupling rest on a further run, with no atom moved. All the others leave it out. In our tests on six compounds, our DFT code and VASP differed by 0.01 eV per atom on average in the coupling's effect on the formation energy.", "The hull is built from a list of measured and predicted phases of these elements, in the same method. Most of those were relaxed by a learned potential and then loosely by DFT, which in a few left the potential's cell as it was.", "In our tests the cohesive energies of 22 transition metals missed by 0.4 eV per atom on average, and a compound carries its elements' errors in proportion.", "The states at the Fermi level are averaged over about 0.1 eV.", "A label such as Au1 counts that element's sites, in the structure's order.", "The formation energy is relative to hcp Sc (ferromagnetic in r²SCAN, unlike the real metal; the moments lower that metal by about 40 meV per Sc atom), hcp Mg, fcc Au and fcc Al.", "Our list of phases has no other structure of this formula, so none was compared."], "structure": {"cell": {"a": 4.548, "c": 22.97}, "sites": [["Sc", "3a", 0, 0, 0], ["Mg", "3b", 0, 0, 0.5], ["Au", "6c", 0, 0, 0.1258], ["Au", "6c", 0, 0, 0.3809], ["Al", "6c", 0, 0, 0.2507]], "relaxed_in": "r²SCAN", "before_relaxation": {"source": "a calculated one from the Alexandria database", "space_group": "R-3m", "cell": {"a": 4.627, "c": 22.755}, "sites": [["Sc", "3a", 0, 0, 0], ["Mg", "3b", 0, 0, 0.5], ["Au", "6c", 0, 0, 0.1264], ["Au", "6c", 0, 0, 0.3772], ["Al", "6c", 0, 0, 0.251]]}}, "values": {"formation_energy_eV_per_atom": -0.597, "energy_above_hull_meV_per_atom": 64, "cohesive_energy_eV_per_atom": 3.92, "band_gap_eV": 0.0, "states_at_fermi_level_per_eV_per_atom": 0.37, "unenhanced_sommerfeld_coefficient_mJ_per_K2_per_mol_of_atoms": 0.87, "density_g_per_cm3": 11.03, "volume_Å3_per_atom": 17.15, "magnetic_order": "none", "formation_energy_with_spin_orbit_eV_per_atom": -0.619, "band_gap_with_spin_orbit_eV": 0.0, "states_at_fermi_level_with_spin_orbit_per_eV_per_atom": 0.36, "dimensions_of_bonding": 3, "is_polar": false, "nearest_neighbours_Å": {"Mg–Au": 2.73, "Au–Al": 2.75, "Sc–Au": 2.84}, "neighbours": {"Sc": "8 Au (6 at 2.84 and 2 at 2.89 Å) and 6 Al at 3.24 Å", "Mg": "8 Au (2 at 2.73 and 6 at 2.79 Å) and 6 Al at 3.26 Å", "Au1": "3 Mg at 2.79 Å, 4 Al (3 at 2.81 and 1 at 2.87 Å), 1 Sc at 2.89 Å and 6 Au (3 at 3.18 and 3 at 3.23 Å)", "Au2": "1 Mg at 2.73 Å, 4 Al (3 at 2.75 and 1 at 2.99 Å), 3 Sc at 2.84 Å and 3 Au at 3.18 Å", "Al": "8 Au at 2.75 to 2.99 Å, 3 Sc at 3.24 Å and 3 Mg at 3.26 Å"}, "lowest_mixture_of_other_formulas": [{"formula": "AuAl2", "space_group": "Fm-3m", "share_of_atoms": 0.375, "formation_energy_eV_per_atom": -0.483, "structure_is_from": "the Materials Project"}, {"formula": "ScAu2", "space_group": "I4/mmm", "share_of_atoms": 0.375, "formation_energy_eV_per_atom": -0.874, "structure_is_from": "the Materials Project"}, {"formula": "MgAu", "space_group": "Pm-3m", "share_of_atoms": 0.25, "formation_energy_eV_per_atom": -0.61, "structure_is_from": "the Materials Project"}], "energy_above_that_mixture_meV_per_atom": 64}, "notes_on_the_results": {"notes": ["No lower state came from starting with parallel or opposed spins."]}, "run_times": {"relaxation_and_ground_state": ["The learned potential PET-MAD, first guess at the structure, which DFT may not use (8 atoms): 12 s on 4 vCPUs (AMD EPYC).", "Our DFT code, r²SCAN single point, 7 runs: from 9 s (8 atoms, 64 k-points, spin-polarised) to 20 s (16 atoms, 128 k-points, spin-polarised, light settings) on 4 vCPUs (AMD EPYC), summing to 91 s.", "Our DFT code, r²SCAN single point, 2 runs (16 atoms, 128 k-points, spin-polarised, light settings): 11 to 13 s each on 16 vCPUs (AMD EPYC).", "Our DFT code, r²SCAN relaxation (8 atoms, 256 k-points, 6 steps): 24 s on 4 vCPUs (AMD EPYC).", "Our DFT code, r²SCAN relaxation (8 atoms, 864 k-points, 6 steps): 14 s on 16 vCPUs (AMD EPYC).", "Our DFT code, r²SCAN single point with band energies (8 atoms, 392 k-points, bands at 180 k-points): 14 s on 16 vCPUs (AMD EPYC).", "Our DFT code, r²SCAN single point with density of states (8 atoms, 196 k-points, 1,568-point k-mesh for the density of states): 16 s on 4 vCPUs (AMD EPYC).", "Our DFT code, r²SCAN+SOC single point with density of states (8 atoms, 196 k-points, 1,568-point k-mesh for the density of states): 17 s on 16 vCPUs (AMD EPYC).", "Together these used 28 vCPU-minutes."]}}